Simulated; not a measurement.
{"formula": "Yb3Pt2Ga9", "space_group": "Immm", "property": "orbital make-up of the electronic states", "method": {"name": "r²SCAN, with Löwdin's projections of the states", "program": "our DFT code", "known_error": "In our tests on 61 crystals, our DFT code and VASP agreed within 0.05 eV on a centre and 1 point on a share nine times in ten, but another choice of orbitals often changes a share by 10 to 60% of itself, and typically moves a centre by 0.1 eV, or by 0.3 for an early metal's d and 0.7 for a metal's p."}, "notes": ["Our DFT code projects the states on free atoms' orbitals, made orthogonal by Löwdin's method, and our own script averages over energy, so counts and shares are approximate.", "A shell's centre is the mean energy of the middle 80% of its filled states, over all its element's atoms, and its marks are the means around their 10% and 90% points. Its count includes its share of the bonds, so a formally empty shell has one too.", "Energies are from the Fermi level, and states are counted down to −12 eV, or −17 for Yb 5d, Ga 4s and Ga 4p. A shell may have gaps between its marks, so its centre is a mean and needn't be a level. Weight in a distant band can pull a mark far out, and the centre too.", "Densities of states are of both spins, and are converged to about 5%, except beside narrow peaks and in dips. Those at the Fermi level are averaged over about 0.1 eV, so beside a steep edge they take in its tail.", "The rest of the states lies in shells that aren't named, such as most elements' outer s, or in no orbital, as between the atoms. Most metals' empty p shells aren't projected on, so their neighbours' counts and shares take in part of that weight.", "The d shell of Yb is wide enough to take in part of the neighbours' states, so its weight in the filled states and at the Fermi level can be too high.", "These states are calculated without spin–orbit coupling, which would split Pt 5d and Yb 4f.", "The remaining notes are on the crystal's structure and ground state.", "r²SCAN binds trivalent Yb too weakly, by about 0.6 eV for each Yb atom beyond its usual error, and divalent YbCl₂ by 0.4, in our tests against measurement. It also puts Yb's filled 4f levels too high, which narrows the gap of a compound of divalent Yb or closes it."], "caution": "The crystal's structure or ground state is in some doubt; see the notes after the results.", "values": {"filled_shells": {"Yb 5d": {"electrons_per_atom": 2.0, "centre_eV": -3.92, "lower_mark_eV": -8.8, "upper_mark_eV": -0.6}, "Yb 4f": {"electrons_per_atom": 13.7, "centre_eV": -0.31, "lower_mark_eV": -0.4, "upper_mark_eV": -0.2}, "Pt 5d": {"electrons_per_atom": 8.9, "centre_eV": -3.8, "lower_mark_eV": -5.6, "upper_mark_eV": -1.9}, "Ga 4s": {"electrons_per_atom": 0.9, "centre_eV": -7.1, "lower_mark_eV": -10.2, "upper_mark_eV": -2.4}, "Ga 4p": {"electrons_per_atom": 2.1, "centre_eV": -3.64, "lower_mark_eV": -8.3, "upper_mark_eV": -0.8}}, "states_at_the_fermi_level_per_eV_per_atom": 0.5, "mean_states_per_eV_per_atom_in_ranges_from_the_fermi_level": {"−1.5 to 0 eV": 2.3, "−0.3 to 0 eV": 4.68, "0 to 0.3 eV": 0.33, "0 to 1.5 eV": 0.31}, "shares_at_the_fermi_level_percent": {"Yb 4f": 52, "Ga 4p": 23, "Yb 5d": 13, "Pt 5d": 7, "Ga 4s": 3, "the rest": 2}, "states_at_the_fermi_level_per_eV_per_atom_of_its_element": {"Yb 5d": 0.3, "Yb 4f": 1.22, "Pt 5d": 0.25, "Ga 4s": 0.02, "Ga 4p": 0.18}}, "structure": {"cell": {"a": 4.21, "b": 9.651, "c": 12.334}, "sites": [["Yb", "2a", 0, 0, 0], ["Yb", "4i", 0, 0, 0.3023], ["Pt", "4h", 0, 0.1902, 0.5], ["Ga", "2d", 0.5, 0, 0.5], ["Ga", "8l", 0, 0.2812, 0.1365], ["Ga", "8l", 0, 0.3688, 0.3419]], "relaxed_in": "r²SCAN", "starting_structure": "a calculated one from the Materials Project"}, "ground_state": {"method": "r²SCAN", "program": "our DFT code", "energy_above_hull_meV_per_atom": 27, "magnetic_order": "none"}, "notes_on_the_results": {"notes": ["Within 1.5 eV of the Fermi level the density of states, per eV and atom and averaged over about 0.1 eV, is highest (11.72) at −0.30 eV. It stays above half of that from −0.42 to −0.18 eV. Within 1.5 eV of the Fermi level it is lowest (0.23) at +0.45 eV.", "The remaining notes are on the crystal's structure and ground state.", "Spin–orbit coupling takes the ground state's density of states at the Fermi level from 0.50 to 1.31 per eV per atom. So large a change may come from a sharp peak, and is then unreliable."]}, "run_times": {"this_property": ["Our DFT code, r²SCAN single point with density of states (14 atoms, 9×9×9 k-mesh, 17×17×17 k-mesh for the density of states): 3.0 min on 16 vCPUs (AMD EPYC)."]}}